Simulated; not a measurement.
{"formula": "La2Sb5", "space_group": "P2_1/m", "property": "Mössbauer parameters", "of": {"nucleus": "121Sb"}, "method": {"name": "r²SCAN+rVV10", "program": "dft", "known_error": "In our tests its isomer shifts missed 16 measured ones by 0.5 mm/s on average, and its quadrupole couplings missed 83 measured ones of various elements, three of them Sb's, by 10% in the median."}, "notes": ["The parameters are for atoms at rest. Velocities are for the γ ray of 37.13 keV. The coupling is eQVzz, for the ground level's tabulated quadrupole moment Q of −543 mb (Stone, IAEA, INDC(NDS)-0833, 2021). A site's number counts its element's sites in the structure's order.", "The isomer shift is against InSb, from the density at the nucleus by a straight line that is fitted to the measured shifts of 16 sites. In our tests that line put InSb itself at +0.47 mm/s, and not at zero. How well it ranks similar crystals hasn't been tested.", "Spin–orbit coupling is left out, which can move the gradients at and beside Sb. In our tests it moved some heavy elements' by next to nothing, and Bi's in Bi₂Se₃ by over half."], "caution": "Some of these results are doubtful; see the notes after them.", "structure": {"cell": {"a": 13.726, "b": 4.296, "c": 15.624, "beta": 102.99}, "sites": [["La", "2e", 0.0509, 0.25, 0.3723], ["La", "2e", 0.3344, 0.25, 0.5804], ["La", "2e", 0.3358, 0.25, 0.8539], ["La", "2e", 0.6125, 0.25, 0.7733], ["Sb", "2e", 0.0321, 0.25, 0.1267], ["Sb", "2e", 0.1389, 0.25, 0.6739], ["Sb", "2e", 0.2842, 0.25, 0.0521], ["Sb", "2e", 0.2943, 0.25, 0.3582], ["Sb", "2e", 0.5718, 0.25, 0.2629], ["Sb", "2e", 0.5771, 0.25, 0.5548], ["Sb", "2e", 0.582, 0.25, 0.9746], ["Sb", "2e", 0.8537, 0.25, 0.4725], ["Sb", "2e", 0.8538, 0.25, 0.1886], ["Sb", "2e", 0.8603, 0.25, 0.7676]], "relaxed_in": "r²SCAN+rVV10", "starting_structure": "a guess, made by putting other elements into another crystal's structure, and relaxing or resizing it with learned potentials"}, "values": {"sites": {"Sb1": {"isomer_shift_mm_per_s": -2.81, "quadrupole_coupling_mm_per_s": 4.47, "Vzz_1e21_V_per_m2": -10.2, "asymmetry": 0.42, "Vzz_axis": "at 67° to its shortest bond (to Sb)"}, "Sb2": {"isomer_shift_mm_per_s": -2.11, "quadrupole_coupling_mm_per_s": 22.94, "Vzz_1e21_V_per_m2": -52.3, "asymmetry": 0.12, "Vzz_axis": "at 89° to its shortest bond (to Sb)"}, "Sb3": {"isomer_shift_mm_per_s": -1.61, "quadrupole_coupling_mm_per_s": 20.59, "Vzz_1e21_V_per_m2": -47.0, "asymmetry": 0.18, "Vzz_axis": "at 87° to its shortest bond (to Sb)"}, "Sb4": {"isomer_shift_mm_per_s": -0.99, "quadrupole_coupling_mm_per_s": 19.2, "Vzz_1e21_V_per_m2": -43.8, "asymmetry": 0.11, "Vzz_axis": "at 89° to its shortest bond (to Sb)"}, "Sb5": {"isomer_shift_mm_per_s": 1.08, "quadrupole_coupling_mm_per_s": -1.3, "Vzz_1e21_V_per_m2": 2.95, "asymmetry": 0.34, "Vzz_axis": "at 65° to its shortest bond (to La)"}, "Sb6": {"isomer_shift_mm_per_s": -0.9, "quadrupole_coupling_mm_per_s": 20.0, "Vzz_1e21_V_per_m2": -45.6, "asymmetry": 0.08, "Vzz_axis": "at 89° to its shortest bond (to Sb)"}, "Sb7": {"isomer_shift_mm_per_s": -0.77, "quadrupole_coupling_mm_per_s": 19.53, "Vzz_1e21_V_per_m2": -44.5, "asymmetry": 0.17, "Vzz_axis": "at 90° to its shortest bond (to Sb)"}, "Sb8": {"isomer_shift_mm_per_s": 0.42, "quadrupole_coupling_mm_per_s": 7.11, "Vzz_1e21_V_per_m2": -16.2, "asymmetry": 0.8, "Vzz_axis": "at 84° to its shortest bond (to Sb)"}, "Sb9": {"isomer_shift_mm_per_s": -0.49, "quadrupole_coupling_mm_per_s": -9.03, "Vzz_1e21_V_per_m2": 20.6, "asymmetry": 0.54, "Vzz_axis": "at 23° to its shortest bond (to Sb)"}, "Sb10": {"isomer_shift_mm_per_s": -0.96, "quadrupole_coupling_mm_per_s": 19.32, "Vzz_1e21_V_per_m2": -44.1, "asymmetry": 0.13, "Vzz_axis": "at 90° to its shortest bond (to Sb)"}}, "mean_isomer_shift_mm_per_s": -0.91}, "ground_state": {"method": "r²SCAN+rVV10", "program": "dft", "energy_above_hull_meV_per_atom": 0, "magnetic_order": "none"}, "notes_on_the_results": {"notes": ["At Sb1, a coarser mesh of k-points changes the quadrupole coupling by 0.40 mm/s.", "By Löwdin's projections, Sb2's valence shell holds 1.69 s and 3.22 p electrons, of which the p orbital along the axis of Vzz holds 1.39 electrons, and the two across it 0.91 each on average; Sb3's valence shell holds 1.74 s and 3.37 p electrons, of which the p orbital along the axis of Vzz holds 1.44 electrons, and the two across it 0.97 each on average; Sb6's valence shell holds 1.64 s and 3.38 p electrons, of which the p orbital along the axis of Vzz holds 1.42 electrons, and the two across it 0.98 each on average. These counts move charge from anions to cations, so they compare only between sites with like neighbours, and to about 0.03 electron. In our tests such counts followed large changes of a gradient, but not always those of about 10%. In a few test crystals an s electron was worth about −19 mm/s of shift, and a p electron +1.", "The remaining notes are on the crystal's structure and ground state.", "The ground state's bands, in r²SCAN+rVV10, touch or overlap only slightly, and that functional can close a real gap."]}, "run_times": {"this_property": ["r²SCAN+rVV10 single point with electric field gradients, 2 runs (28 atoms): 57 s (60 k-points) and 83 s (120 k-points) on 16 vCPUs (Intel Xeon).", "r²SCAN+rVV10 single point (28 atoms, 108 k-points): 3.7 min on 16 vCPUs (Intel Xeon).", "Together these used 96 vCPU-minutes."]}}